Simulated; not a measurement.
{"formula": "Tl2ScPuS4", "space_group": "P2/m", "property": "effective masses", "method": {"name": "r²SCAN+rVV10 without spin–orbit coupling or phonons, as the bare bands' conductivity masses, averaged over each edge's carriers at 300 K", "program": "The DFT code and BoltzTraP2 26.3.1"}, "notes": ["A carrier's mass is the harmonic mean over directions.", "The distance to the next band is the least at one k-point, among the states within 0.1 eV of the edge.", "The moments are held in their order, which a real crystal may have lost at 300 K. Another order, even of nearly the same energy, can halve or double a heavy mass.", "Values are capped at 50 mₑ. A heavier mass is only rough, and the interpolation's noise can make it far too light.", "In reality an actinide's 5f bands are much changed by spin–orbit coupling and by correlation, which are left out, so the figures for any edge that is made of them are only a rough guide.", "The remaining notes are on the crystal's structure and ground state.", "A partly filled 5f shell has several states in r²SCAN, and a calculation can end in one that is up to 0.1 eV per atom above the lowest, with another gap and another ranking of the magnetic orders.", "r²SCAN puts the filled 5f levels of plutonium too high and the empty ones too low, so the real gap may be much wider than r²SCAN's.", "With spin–orbit coupling a gap in r²SCAN+rVV10 is usually too narrow, so it needn't be nearer the real one than the gap without.", "r²SCAN+rVV10 can choose the wrong magnetic order, or give one to a crystal that really has none."], "caution": "Some of these results are doubtful; see the notes after them.", "values": {"electron_mass_mₑ": 6.4, "electron_masses_by_direction_mₑ": {"along b": 4.2, "at 2° from a": 5.2, "at 2° from the normal to the ab plane": 23}, "electron_density_of_states_mass_mₑ": 12, "effective_density_of_conduction_states_at_300_K_per_cm3": 1e+21, "distance_to_the_next_conduction_band_of_its_spin_eV": 0.0, "hole_mass_mₑ": 21, "hole_masses_by_direction_mₑ": {"at 2° from a": 11, "along b": 23, "at 2° from the normal to the ab plane": "over 50"}, "hole_density_of_states_mass_mₑ": 8.8, "effective_density_of_valence_states_at_300_K_per_cm3": 6.6e+20, "distance_to_the_next_valence_band_of_its_spin_eV": 0.17}, "structure": {"cell": {"a": 6.862, "b": 3.922, "c": 7.723, "beta": 106.69}, "sites": [["Tl", "1a", 0, 0, 0], ["Tl", "1e", 0.5, 0.5, 0], ["Sc", "1f", 0, 0.5, 0.5], ["Pu", "1g", 0.5, 0, 0.5], ["S", "2m", 0.2151, 0, 0.6923], ["S", "2n", 0.2493, 0.5, 0.301]], "relaxed_in": "r²SCAN+rVV10", "starting_structure": "a calculated one from the Alexandria database"}, "ground_state": {"method": "r²SCAN+rVV10", "program": "dft", "energy_above_hull_meV_per_atom": 19, "magnetic_order": "antiferromagnetic"}, "notes_on_the_results": {"notes": ["Holes: 10.7 mₑ at 2° from a, 22.6 along b and 160 at 2° from the normal to the ab plane, with a harmonic mean of 20.8. Their density-of-states mass, with all bands and valleys, is 8.84 mₑ. At the edge's own wavevector, the next band of its spin lies 0.22 eV lower. Among the states within 0.1 eV of the edge, that vertical distance falls to about 0.17 eV.", "HSE06 puts a band edge in another valley, so the masses may differ from these.", "The gap of these bands, 0.81 eV, is well under HSE06's, 1.73, so their edges may be other states than the real ones, or have other shapes.", "The magnetic cell is twice as large as the crystal's primitive cell. That folds the bands, so the next band can be the same one, brought from another wavevector.", "The remaining notes are on the crystal's structure and ground state.", "The ground state's moments on plutonium are the spins alone, without the orbital moments that spin–orbit coupling brings. The real moments on plutonium, and their order, may be quite different, or they may vanish."], "on_the_method": {"known_error": "We have no test on magnets or on bands as narrow as its electrons' and holes', whose masses depend strongly on the functional, and whose real carriers often hop as small polarons."}}, "run_times": {"this_property": ["r²SCAN+rVV10 single point with band energies, 6 runs (16 atoms, 105 k-points, spin-polarised): from 88 s (bands at 1 k-point) to 9.4 min (bands at 320 k-points) on 16 vCPUs, summing to 26 min.", "BoltzTraP2, band interpolation and Boltzmann transport (16 atoms, 18 bands, 482 irreducible k-points): 6 s on 4 vCPUs (AMD EPYC).", "Together these used 7.0 vCPU-hours."]}}